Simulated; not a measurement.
{"formula": "AgRhO2", "space_group": "R-3m", "property": "point defect", "of": {"defect": "interstitial Rh"}, "method": {"name": "DD-RSH-CAM supercell at one k-point, with the atoms held where r²SCAN left them after a search in PBEsol, and corrected for its size", "program": "VASP 6.6.1, with our DFT code for the band gap and the permittivities, and pydefect 0.10.1 for the correction", "known_error": "This sort of defect wasn't checked systematically, but donors' levels deeper than 0.1 eV were 0.4 eV from measured ones on average, and anion vacancies' 0.2 eV."}, "notes": ["Charges from +3 to −1 were calculated, in a supercell of 72 atoms whose images lie 9.9 Å apart. There, at one mean-value k-point, away from Γ, VASP relaxed 21 defect structures with PBEsol, and then, with r²SCAN, the best at each charge that the defect held. A relaxation stops, often at its first step in the second functional, once it is predicted to gain under 4 meV more in the first or 8 meV in the second, and that gain is counted. One that runs out of steps may have up to 50 meV left. The size correction (after Kumagai and Oba) uses a static permittivity of 11.8 to 12.4 by axis.", "VASP then ran DD-RSH-CAM on five of the defect's structures and on the perfect cell, with the atoms held. Those are the states that were stable in r²SCAN or might become so, with any other spin that lay lowest in PBEsol but that neither of the two could hold, and the hybrid hasn't tested any other charge. The valence-band top is the perfect cell's highest level, moved by r²SCAN's step from its k-point to the true top, and the gap of 2.4 eV is DD-RSH-CAM's by our DFT code. DD-RSH-CAM's share of exact exchange falls from 100% at short range to 10% at long range, which is the inverse of the crystal's electronic permittivity, and is half way between at 0.3 Å. Where a band edge is made of d levels whose shell isn't full, DD-RSH-CAM's gap can be far too wide: by 1 to 3 eV in the monoxides from MnO to NiO (Liu et al., 2020, J. Phys.: Condens. Matter 32, 015502). In our tests it is 0.7 eV too wide in TiO₂, whose shell is empty, and in LiCoO₂, whose cobalt has no moment, it is 6.5 eV where HSE06 gives 4.2.", "The remaining notes are on the crystal's structure and ground state.", "r²SCAN puts Cu's and Ag's filled d levels too high, so such a compound's gap is typically 0.8 to 1.5 eV too narrow, and can close."], "caution": "Some of these results are doubtful; see the notes after them.", "structure": {"cell": {"a": 3.075, "c": 18.684}, "sites": [["Ag", "3a", 0, 0, 0], ["Rh", "3b", 0, 0, 0.5], ["O", "6c", 0, 0, 0.1126]], "relaxed_in": "r²SCAN", "starting_structure": "a calculated one from the Materials Project"}, "values": {"host_band_gap_eV": 2.42, "stable_charges": null, "transition_levels": [{"charges": "+2/+1", "above_valence_band_eV": null, "below_conduction_band_eV": null}, {"charges": "+1/-1", "above_valence_band_eV": null, "below_conduction_band_eV": null}]}, "ground_state": {"method": "r²SCAN", "program": "our DFT code", "energy_above_hull_meV_per_atom": 0, "magnetic_order": "none"}, "notes_on_the_results": {"notes": ["The study in r²SCAN has these doubts. A separate search, for the crystal's doping limits, found this defect lower, with a formation energy at the valence-band top of 3.18 eV at a charge of +2. So which charges are stable isn't settled, nor is any level or energy that this undercuts. The hybrid ran only on its structures, so a level beside a charge of +3, +2 and +1 isn't settled here either.", "As the Fermi level rises through the gap, the defect's charge seems to go from +2 to +1, then −1. (+2/+1) isn't settled, and came out 0.01 eV above the valence-band top and 2.41 eV below the conduction-band bottom. (+1/−1) isn't settled, and came out 1.13 eV above the valence-band top and 1.29 eV below the conduction-band bottom. It takes more than one electron at once, but there the charge 0 lies 0.02 eV higher, so near that a negative U isn't shown.", "Counting from the valence-band top, the study from r²SCAN's energies, in HSE06's gap of 2.1 eV, has (+3/+1) at 0.30 eV; (+1/0) at 1.15 eV; (0/−1) at 1.18 eV. That puts (+3/+1) 1.81 eV, (+1/0) 0.96 eV and (0/−1) 0.93 eV below HSE06's conduction-band bottom. Not all of that study's levels are settled.", "At a charge of +2, with one unpaired electron and 68% of the atoms' spin on two Rh, it has 2 O at 1.98 Å and 1 Rh at 2.30 Å. At a charge of +1, with two unpaired electrons and 79% of the atoms' spin on two Rh, it has 3 O at 1.95 to 2.19 Å, and one Rh atom has moved 1.3 Å away from it. At a charge of −1, it has 2 O at 2.01 to 2.07 Å, and one Ag atom has moved 2.3 Å away from it.", "At a charge of +2, DD-RSH-CAM leaves a force of 1.3 eV/Å, net of any in the perfect cell, on an atom, so that state might gain up to some tenths of an eV by relaxing.", "Where Rh has a partly filled d or f shell, its levels are less sure, since its structures and spins come from semilocal functionals, and a hybrid too can misplace such a shell. That near the valence-band top, and at so high a charge, (+2/+1) may not lie in the gap at all, given the error of the correction for the cell's size.", "Each charge's spin was chosen at a k-point that splits degenerate levels, and in PBEsol unless another came close there, so a higher one may be the true one. Only its likeliest places were calculated, so a lower one may have been missed. At a charge of −1 it has pushed one Ag so far that it may have taken that atom's site, and left that atom as the interstitial. The two may then cost less apart. Only the nearest neighbours are listed, so longer bonds may be left out."]}, "run_times": {"this_property": ["Our DFT code, r²SCAN DFPT permittivity and Born charges with their ground state (4 atoms, 400 k-points, further k-points of its own for the field's response): 21 s on 4 vCPUs (AMD EPYC).", "Our DFT code, RPA@r²SCAN dielectric matrix at one q-point with its ground state (4 atoms, 16 k-points, 458 empty bands, 150 eV screening cutoff): 4 s on 4 vCPUs (AMD EPYC).", "Our DFT code, DD-RSH-CAM single point (4 atoms, 432 k-points): 20 s on 16 vCPUs (AMD EPYC).", "Our DFT code, DD-RSH-CAM's screened stand-in single point with band energies (4 atoms, 432 k-points, bands at 4 k-points): 47 s on 16 vCPUs (AMD EPYC).", "Our DFT code, r²SCAN single point (4 atoms, 256 k-points): 4 s on 4 vCPUs (AMD EPYC).", "Our DFT code, HSE06 single point with band energies (4 atoms, 432 k-points, bands at 4 k-points): 52 s on 16 vCPUs (AMD EPYC).", "Our DFT code, r²SCAN single point with band energies (4 atoms, 432 k-points, bands at 4 k-points): 4 s on 4 vCPUs (AMD EPYC).", "Our DFT code, r²SCAN DFPT Γ-point phonons, permittivity and Born charges with their ground state (4 atoms, 400 k-points, further k-points of its own for the field's response): 33 s on 4 vCPUs (Intel Xeon).", "pydefect, finite-size charge corrections, 27 runs: 2 to 3 s each on 4 vCPUs, summing to 66 s.", "Its runs, timed or not, include those on the perfect crystal, and the semilocal search for the defect's structures."]}}